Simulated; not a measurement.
{"formula": "CoAuSe4", "space_group": "P2/m", "property": "relaxed structure and formation energy", "method": {"name": "r²SCAN", "program": "dft", "known_error": "On compounds other than oxides and halides in our tests, it missed measured formation enthalpies by 0.06 eV per atom and volumes by 1.6% on average. Its competing phases and elements may have used one too. Put on one zero, their energies agreed within 0.13 meV per atom in nine of ten, but about one magnetic run in fifty ended in another state."}, "notes": ["A learned potential took the relaxation's first steps, and DFT finished it. No distortion of lower symmetry was looked for, except any that an order of spins or orbitals brings, so the crystal may be unstable against one.", "The values with spin–orbit coupling rest on a further run, with no atom moved. All the others leave it out.", "The hull is built from a list of measured and predicted phases of these elements, in the same method. Most of those were relaxed by a learned potential and then loosely by DFT, which in a few left the potential's cell as it was.", "In our tests the cohesive energies of 22 transition metals missed by 0.4 eV per atom on average, and a compound carries its elements' errors in proportion.", "A label such as Se1 counts that element's sites, in the structure's order.", "The formation energy is relative to ferromagnetic fcc Co (lower in r²SCAN than its usual form), fcc Au and trigonal Se.", "Our list of phases has no other structure of this formula, so none was compared."], "caution": "Some of these results are doubtful; see the notes after them.", "values": {"formation_energy_eV_per_atom": -0.222, "energy_above_hull_meV_per_atom": 0, "cohesive_energy_eV_per_atom": 3.27, "band_gap_eV": 0.0, "states_at_fermi_level_per_eV_per_atom": 0.06, "unenhanced_sommerfeld_coefficient_mJ_per_K2_per_mol_of_atoms": 0.14, "density_g_per_cm3": 7.56, "volume_Å3_per_atom": 20.92, "magnetic_order": "none", "formation_energy_with_spin_orbit_eV_per_atom": -0.226, "band_gap_with_spin_orbit_eV": 0.0, "states_at_fermi_level_with_spin_orbit_per_eV_per_atom": 0.06, "dimensions_of_bonding": 3, "is_polar": false, "nearest_neighbours_Å": {"Co–Se": 2.39, "Au–Se": 2.5}, "neighbours": {"Co": "6 Se (2 at 2.39 and 4 at 2.42 Å) [CoSe₆ octahedron, angles 82 to 98°]", "Au": "6 Se (4 at 2.50 and 2 at 3.15 Å) [AuSe₄ square, angles 87 to 93°]", "Se1": "1 Co at 2.39 Å and 2 Au at 2.50 Å", "Se2": "2 Co at 2.42 Å, 1 Se at 2.44 Å and 1 Au at 3.15 Å"}, "shortest_distances_of_other_pairs_Å": {"Co–Co": 3.64, "Au–Au": 3.64}, "lowest_mixture_of_other_formulas": [{"formula": "CoSe2", "space_group": "Pnnm", "share_of_atoms": 0.5, "formation_energy_eV_per_atom": -0.335, "structure_is_from": "the Materials Project"}, {"formula": "AuSe", "space_group": "C2/m", "share_of_atoms": 0.333, "formation_energy_eV_per_atom": -0.132, "structure_is_from": "the Materials Project"}, {"formula": "Se", "share_of_atoms": 0.167}], "energy_above_that_mixture_meV_per_atom": -11}, "structure": {"cell": {"a": 4.844, "b": 3.638, "c": 7.127, "beta": 91.76}, "sites": [["Co", "1a", 0, 0, 0], ["Au", "1f", 0, 0.5, 0.5], ["Se", "2m", 0.2069, 0, 0.3082], ["Se", "2n", 0.2902, 0.5, 0.901]], "relaxed_in": "r²SCAN", "before_relaxation": {"source": "a calculated one from the Alexandria database", "space_group": "P2/m", "cell": {"a": 4.818, "b": 3.694, "c": 7.178, "beta": 90.52}, "sites": [["Co", "1a", 0, 0, 0], ["Au", "1f", 0, 0.5, 0.5], ["Se", "2m", 0.2071, 0, 0.3022], ["Se", "2n", 0.2885, 0.5, 0.9]]}}, "notes_on_the_results": {"notes": ["The states at the Fermi level are averaged over about 0.1 eV. Its bands overlap so little that this average may be what gives it most of them, so they and the Sommerfeld coefficient are only rough.", "Through its 6 Se, Co shares edges with 2 Co and 4 Au. Through its 6 Se, Au shares edges with 4 Co and 2 Au.", "The relaxed crystal is itself among the listed phases, one from Alexandria.", "No lower state came from starting with parallel or opposed spins.", "It has no gap, as the valence and conduction bands overlap, by at least 0.13 eV.", "With spin–orbit coupling it has no gap, as the valence and conduction bands overlap by at least 0.13 eV. Without it there is none, as they overlap by at least 0.13 eV. The two overlaps come from different k-points, so a change in them needn't all be the coupling's.", "Its bands, in r²SCAN, touch or overlap only slightly, and that functional can close a real gap."]}, "run_times": {"relaxation_and_ground_state": ["The learned potential PET-OMat, first guess at the structure, which DFT may not use (6 atoms): 10 s on 4 vCPUs (Intel Xeon).", "r²SCAN single point, 12 runs (6 atoms): from 16 s (80 k-points, spin-polarised) to 41 s (350 k-points, spin-polarised, light settings) on 4 vCPUs (AMD EPYC), summing to 4.8 min.", "r²SCAN single point, 7 runs (12 atoms, spin-polarised, light settings): from 14 s (189 k-points) to 22 s (175 k-points) on 16 vCPUs (AMD EPYC), summing to 2.0 min.", "r²SCAN relaxation (6 atoms, 144 k-points, 7 steps): 20 s on 4 vCPUs (AMD EPYC).", "r²SCAN relaxation (6 atoms, 320 k-points, 4 steps): 8 s on 16 vCPUs (AMD EPYC).", "r²SCAN single point with band energies, 2 runs (6 atoms, 336 k-points): 12 s (bands at 486 k-points) and 22 s (bands at 1,613 k-points) on 16 vCPUs (AMD EPYC).", "r²SCAN single point with band energies, 2 runs (6 atoms, 336 k-points): 16 s (bands at 30 k-points) and 18 s (bands at 25 k-points) on 4 vCPUs (AMD EPYC).", "r²SCAN single point with density of states (6 atoms, 144 k-points, 1,152-point k-mesh for the density of states): 10 s on 16 vCPUs (AMD EPYC).", "r²SCAN+SOC single point with density of states (6 atoms, 144 k-points, 1,152-point k-mesh for the density of states): 83 s on 16 vCPUs (AMD EPYC).", "r²SCAN+SOC single point with band energies (6 atoms, 144 k-points, bands at 14 k-points): 11 s on 16 vCPUs (AMD EPYC).", "Together these used 95 vCPU-minutes."]}}